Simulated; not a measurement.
{"formula": "Sr3AuAl3Ge2", "space_group": "P-62m", "property": "Mössbauer parameters", "of": {"nucleus": "197Au"}, "method": {"name": "r²SCAN", "program": "dft", "known_error": "Those of linear gold(I) were 11 to 38% too small, and those of square-planar gold(III) up to 1.9 mm/s off, most of all where the measured one is near zero."}, "notes": ["Spin–orbit coupling is left out, which can move the gradients at and beside Au. In our tests it moved some heavy elements' by next to nothing, and Bi's in Bi₂Se₃ by over half.", "The line was fitted to shifts from −1.47 to +2.45 mm/s, so one outside that range may be further off."], "values": {"sites": {"Au": {"isomer_shift_mm_per_s": null, "quadrupole_splitting_mm_per_s": -0.07, "Vzz_1e21_V_per_m2": -0.7, "asymmetry": 0, "Vzz_axis": "along c"}}}, "structure": {"cell": {"a": 7.295, "c": 4.565}, "sites": [["Sr", "3f", 0.4264, 0, 0], ["Au", "1a", 0, 0, 0], ["Al", "3g", 0.7698, 0, 0.5], ["Ge", "2d", "1/3", "2/3", 0.5]], "relaxed_in": "r²SCAN", "starting_structure": "a calculated one from the Alexandria database"}, "ground_state": {"method": "r²SCAN", "program": "dft", "energy_above_hull_meV_per_atom": 62, "magnetic_order": "none"}, "notes_on_the_results": {"notes": ["The parameters are for atoms at rest. Velocities are for the γ ray of 77.3 keV. The splitting has the sign of eQVzz, for the ground level's tabulated quadrupole moment Q of +547 mb (Stone, IAEA, INDC(NDS)-0833, 2021).", "At Au the isomer shift comes out as +3.85 mm/s.", "At Au, a coarser mesh of k-points changes the quadrupole splitting by 0.01 mm/s.", "By Löwdin's projections in the DFT code, Au's d orbitals hold 9.52 electrons, and dxy + dx²−y² − (dxz + dyz)/2 − dz² is +0.08, with z along the axis of Vzz. These counts move charge from anions to cations, so they compare only between sites with like neighbours, and to about 0.03 electron. A positive imbalance makes Vzz more positive, but uneven p orbitals, which aren't counted, often outweigh it.", "The isomer shift is against a source in Pt, from the density at the nucleus by a straight line that is fitted to the measured shifts of 12 sites. It misses those by nearly a fifth of their range, so the shift isn't given as a value."]}, "run_times": {"this_property": ["r²SCAN single point with electric field gradients (9 atoms, 2,178 k-points): 64 s on 4 vCPUs (Intel Xeon).", "r²SCAN single point with electric field gradients on a coarser k-mesh as a check (9 atoms, 1,134 k-points): 93 s on 4 vCPUs (Intel Xeon).", "r²SCAN single point (9 atoms, 539 k-points): 25 s on 4 vCPUs (AMD EPYC).", "Together these used 12 vCPU-minutes."]}}